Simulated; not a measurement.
{"formula": "Fe4Pd5Pt2", "space_group": "C2/m", "property": "relaxed structure and formation energy", "method": {"name": "r²SCAN", "program": "dft", "known_error": "On magnetic metals in our tests, it missed measured formation enthalpies by 0.08 eV per atom and volumes by 2% on average. Its competing phases and elements may have used any of our builds. Put on one zero, their energies agreed within 0.13 meV per atom in nine of ten, but about one magnetic run in fifty ended in another state."}, "notes": ["A learned potential took the relaxation's first steps, and DFT finished it. No distortion of lower symmetry was looked for, except any that an order of spins or orbitals brings, so the crystal may be unstable against one.", "The values with spin–orbit coupling rest on a further run, with no atom moved and the spins started along c. All the others leave it out.", "The hull is built from a list of measured and predicted phases of these elements, in the same method. Most of those were relaxed by a learned potential and then loosely by DFT, which in a few left the potential's cell as it was.", "In our tests the cohesive energies of 22 transition metals missed by 0.4 eV per atom on average, and a compound carries its elements' errors in proportion.", "The states at the Fermi level are averaged over about 0.1 eV.", "A label such as Fe1 counts that element's sites, in the structure's order.", "The formation energy is relative to ferromagnetic bcc Fe, fcc Pd (ferromagnetic in r²SCAN, unlike the real metal; the moments lower that metal by about 10 meV per Pd atom) and fcc Pt.", "Our list of phases has no other structure of this formula, so none was compared.", "r²SCAN puts the magnetic metals Cr, Fe and Co too low in energy beside many of their compounds, so one that has been made can seem unstable, most of all where that element is among its competing phases. In our tests, the formation energies of CoSb, Co₂P, Zr₂Co, HfCo₂, FeGe, FeSi and Cr₃Si lay about 0.1 to 0.2 eV per atom above measured ones, but those of Pt's alloys with Cr or Fe (CrPt₃, FePt, FePt₃ and Fe₃Pt) lay about as far below.", "r²SCAN can give a metal moments that are too large, or that the real one lacks, and can choose the wrong order."], "structure": {"cell": {"a": 8.714, "b": 3.933, "c": 9.308, "beta": 101.16}, "sites": [["Fe", "4i", 0.1957, 0, 0.2762], ["Fe", "4i", 0.4424, 0, 0.177], ["Pd", "2a", 0, 0, 0], ["Pd", "4i", 0.2839, 0, 0.9041], ["Pd", "4i", 0.3597, 0, 0.5527], ["Pt", "4i", 0.0777, 0, 0.6474]], "relaxed_in": "r²SCAN", "before_relaxation": {"source": "a calculated one from the Alexandria database", "space_group": "C2/m", "cell": {"a": 8.708, "b": 3.886, "c": 9.646, "beta": 103.22}, "sites": [["Fe", "4i", 0.1896, 0, 0.2756], ["Fe", "4i", 0.4471, 0, 0.1779], ["Pd", "2a", 0, 0, 0], ["Pd", "4i", 0.2797, 0, 0.9046], ["Pd", "4i", 0.3617, 0, 0.5526], ["Pt", "4i", 0.0838, 0, 0.6463]]}}, "values": {"formation_energy_eV_per_atom": -0.192, "energy_above_hull_meV_per_atom": 34, "cohesive_energy_eV_per_atom": 4.78, "band_gap_eV": 0.0, "states_at_fermi_level_per_eV_per_atom": 0.59, "unenhanced_sommerfeld_coefficient_mJ_per_K2_per_mol_of_atoms": 1.4, "density_g_per_cm3": 12.16, "volume_Å3_per_atom": 14.23, "magnetic_order": "ferromagnetic", "kind_of_order_is_decided_in_this_method": true, "net_moment_μB_per_formula_unit": 15.33, "formation_energy_with_spin_orbit_eV_per_atom": -0.185, "band_gap_with_spin_orbit_eV": 0.0, "states_at_fermi_level_with_spin_orbit_per_eV_per_atom": 0.61, "dimensions_of_bonding": 3, "is_polar": false, "nearest_neighbours_Å": {"Fe–Fe": 2.5, "Fe–Pt": 2.58, "Fe–Pd": 2.61}, "neighbours": {"Fe1": "3 Fe (1 at 2.50 and 2 at 2.97 Å), 6 Pd at 2.61 to 2.80 Å and 3 Pt (1 at 2.62 and 2 at 2.78 Å) [cuboctahedron]", "Fe2": "3 Fe (1 at 2.50 and 2 at 2.97 Å), 2 Pt at 2.58 Å and 7 Pd at 2.64 to 2.78 Å [cuboctahedron]", "Pd1": "6 Fe (4 at 2.67 and 2 at 2.80 Å) and 6 Pd (4 at 2.75 and 2 at 2.79 Å) [cuboctahedron]", "Pd2": "6 Fe at 2.61 to 2.78 Å, 1 Pt at 2.70 Å and 5 Pd (2 at 2.75, 1 at 2.79 and 2 at 2.80 Å) [cuboctahedron]", "Pd3": "4 Fe (2 at 2.63, 1 at 2.69 and 1 at 2.76 Å), 5 Pt (2 at 2.76, 1 at 2.77 and 2 at 2.83 Å) and 3 Pd (2 at 2.79 and 1 at 2.81 Å) [cuboctahedron]", "Pt": "5 Fe (2 at 2.58, 1 at 2.62 and 2 at 2.78 Å), 6 Pd at 2.70 to 2.83 Å and 1 Pt at 2.82 Å [cuboctahedron]"}, "lowest_mixture_of_other_formulas": [{"formula": "FePd2", "space_group": "I4/mmm", "share_of_atoms": 0.364, "formation_energy_eV_per_atom": -0.161, "structure_is_from": "Alexandria"}, {"formula": "FePt", "space_group": "P4/mmm", "share_of_atoms": 0.364, "formation_energy_eV_per_atom": -0.341, "structure_is_from": "the Materials Project"}, {"formula": "Fe2Pd7", "space_group": "Fmmm", "share_of_atoms": 0.273, "formation_energy_eV_per_atom": -0.157, "structure_is_by_analogy": true}], "energy_above_that_mixture_meV_per_atom": 34}, "run_times": {"relaxation_and_ground_state": ["The learned potential PET-OMat, first guess at the structure, which DFT may not use (11 atoms): 10 s on 4 vCPUs (AMD EPYC).", "r²SCAN single point, 2 runs (11 atoms): 16 s (200 k-points, light settings) and 21 s (60 k-points, spin-polarised) on 4 vCPUs (AMD EPYC).", "r²SCAN single point, 33 runs (spin-polarised): from 7 s (11 atoms, 200 k-points, light settings) to 67 s (44 atoms, 72 k-points, light settings) on 16 vCPUs, summing to 11 min.", "r²SCAN relaxation, 3 runs (spin-polarised): from 17 s (11 atoms, 288 k-points, 6 steps) to 32 s (22 atoms, 144 k-points, 5 steps) on 16 vCPUs (AMD EPYC), summing to 80 s.", "r²SCAN single point with band energies, 2 runs (11 atoms, 784 k-points, bands at 195 k-points, spin-polarised): 53 s each on 16 vCPUs (AMD EPYC).", "r²SCAN single point with density of states (11 atoms, 144 k-points, 1,152-point k-mesh for the density of states, spin-polarised): 15 s on 16 vCPUs (AMD EPYC).", "r²SCAN+SOC single point with density of states (11 atoms, 144 k-points, 1,152-point k-mesh for the density of states): 3.1 min on 16 vCPUs (Intel Xeon).", "Together these used 4.7 vCPU-hours."]}}